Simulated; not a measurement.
{"formula": "Ba2Pt5P", "space_group": "I4mm", "property": "orbital make-up of the electronic states", "method": {"name": "r²SCAN, with Löwdin's projections of the states", "program": "our DFT code", "known_error": "In our tests on 61 crystals, our DFT code and VASP agreed within 0.05 eV on a centre and 1 point on a share nine times in ten, but another choice of orbitals often changes a share by 10 to 60% of itself, and typically moves a centre by 0.1 eV, or by 0.3 for an early metal's d and 0.7 for a metal's p."}, "notes": ["Our DFT code projects the states on free atoms' orbitals, made orthogonal by Löwdin's method, and our own script averages over energy, so counts and shares are approximate.", "A shell's centre is the mean energy of the middle 80% of its filled states, over all its element's atoms, and its marks are the means around their 10% and 90% points. Its count includes its share of the bonds, so a formally empty shell has one too.", "Energies are from the Fermi level, and states are counted down to −12 eV, or −17 for Ba 5p and P 3p. A shell may have gaps between its marks, so its centre is a mean and needn't be a level. Weight in a distant band can pull a mark far out, and the centre too.", "Densities of states are of both spins, and are converged to about 5%, except beside narrow peaks and in dips. Those at the Fermi level are averaged over about 0.1 eV, so beside a steep edge they take in its tail.", "The rest of the states lies in shells that aren't named, such as most elements' outer s, or in no orbital, as between the atoms. Most metals' empty p shells aren't projected on, so their neighbours' counts and shares take in part of that weight.", "The empty d shell of Ba is projected on for the shares, and not for the counts.", "The d shell of Ba is wide enough to take in part of the neighbours' states, so its weight at the Fermi level can be too high.", "These states are calculated without spin–orbit coupling, which would split Ba 5p and Pt 5d."], "values": {"filled_shells": {"Ba 5p": {"electrons_per_atom": 6.0, "centre_eV": -13.3, "lower_mark_eV": -13.8, "upper_mark_eV": -11.6}, "Pt 5d": {"electrons_per_atom": 9.1, "centre_eV": -3.02, "lower_mark_eV": -5.0, "upper_mark_eV": -1.5}, "P 3p": {"electrons_per_atom": 3.7, "centre_eV": -5.23, "lower_mark_eV": -7.1, "upper_mark_eV": -1.4}}, "states_at_the_fermi_level_per_eV_per_atom": 0.19, "mean_states_per_eV_per_atom_in_ranges_from_the_fermi_level": {"−1.5 to 0 eV": 0.48, "−0.3 to 0 eV": 0.19, "0 to 0.3 eV": 0.23, "0 to 1.5 eV": 0.37}, "shares_at_the_fermi_level_percent": {"Pt 5d": 59, "Ba 5d": 12, "P 3p": 9, "the rest": 20}, "states_at_the_fermi_level_per_eV_per_atom_of_its_element": {"Ba 5d": 0.089, "Pt 5d": 0.18, "P 3p": 0.14}}, "structure": {"cell": {"a": 5.846, "c": 10.457}, "sites": [["Ba", "4b", 0, 0.5, 0], ["Pt", "2a", 0, 0, 0.0635], ["Pt", "8c", 0.2385, 0.2385, 0.2528], ["P", "2a", 0, 0, 0.8355]], "relaxed_in": "r²SCAN", "starting_structure": "a calculated one from the Alexandria database"}, "ground_state": {"method": "r²SCAN", "program": "our DFT code", "energy_above_hull_meV_per_atom": 35, "magnetic_order": "none"}, "notes_on_the_results": {"notes": ["Within 1.5 eV of the Fermi level the density of states, per eV and atom and averaged over about 0.1 eV, is highest (1.26) at the lower end of that range. Within 1.5 eV of the Fermi level it is lowest (0.19) at −0.10 eV."]}, "run_times": {"this_property": ["Our DFT code, r²SCAN single point with density of states, 2 runs (8 atoms, 7×7×7 k-mesh, 13×13×13 k-mesh for the density of states): 28 s each on 16 vCPUs (AMD EPYC).", "Of these, the runs added for the analysis of the shells (methods run: r²SCAN) used 7.5 vCPU-minutes.", "Of these, the runs added for the analysis of the Fermi level (methods run: r²SCAN) used 7.5 vCPU-minutes.", "A calculation may also rest on runs that weren't added for it."]}}